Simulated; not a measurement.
{"step": "SiH3CH3* → SiH2CH3* + H*", "covered_by": "N(CH3)2*, 5 in the cell, or 4.0 a nm²", "face": "tetragonal MoSi₂(112)", "about": "Part of a network of reactions for the thermal atomic layer deposition of MoSi2 on itself. The slab was cut from the crystal at rev-vdW-DF2's lattice (a = 3.215, c = 7.867 Å), and is 8.3 Å thick, with its lowest 57% of atoms held and Si outermost. In rev-vdW-DF2 it had the lowest surface energy of 19 endings of 9 low-index faces that aren't polar, each in its smallest cell, at chemical potentials midway between those of the film's equilibria with its two neighbouring solids. In rev-vdW-DF2's tests of this slab with Cl, CO and an adatom, a finer k-mesh than the energies' moved an energy of adsorption by up to 0.02 eV (1.8%), a wider cell (where the site was the same) by 0.03 eV (2.3%), and more held layers by 0.09 eV (7.4%), where the percentages are of those energies' mean size. Its outer atoms shift off their symmetric places, in patterns that lie within 0.02 eV a cell of one another. The film is taken to be this form of the crystal, though it may grow in another, or be amorphous.", "method": "Plane-wave PAW DFT in our DFT code. rev-vdW-DF2 made the structures and vibrations, from starts that learned potentials proposed, and r²SCAN+rVV10, optB88-vdW and RPBE are single points on those structures. optB88-vdW is close kin to rev-vdW-DF2, so their agreement shows little. RPBE has no dispersion, so it binds large fragments too weakly, to the slab and to each other. A star marks what is adsorbed. Energies are electronic, with no zero-point energy unless they say so. PET-MAD ran with D3 dispersion. The slab is Mo24Si60, with its lowest 48 atoms held, in a cell of 1.24 nm² by 27.5 Å, with a dipole correction. Its k-mesh is 2×2 shifted for structures and 3×3 for energies, which are extrapolated from a Gaussian smearing of 0.2 eV. Each energy had a search for lower electronic states. rev-vdW-DF2's also tested for a magnet, and the other methods have spin only where it found one. In a bond or a structure the slab's atoms are marked (s) and the layer's (l), and z is from the slab's highest atom under the layer alone. Atoms count as bonded within 1.22 times the sum of their covalent radii plus 0.1 Å, and hollows of different stacking aren't told apart. Wavenumbers are with the slab held still, so by the reduced mass the stretch of a bond to one of its atoms is too low, by up to about half where that atom is much the lighter. The layer is held still too, so the stretch of a heavy atom's bond to one of its light atoms can be several times too low. The layer's copies are spectators, and whatever the equation names is added to them. Every structure has that same count, which stay whole on the slab but are arranged anew, and its energy is taken against the layer alone, as its own search arranged it, which needn't be the lowest way. What is added can squeeze the spectators into the rest of a small cell, which can cost more than on a wide face at this coverage. Only a metal atom that is added, bare or in a complex, may bond to spectators, and not if one of its ligands is their like. Any other bond to one counts as another species, and so as another step. Whether such a layer would form, or last at a process's temperature, isn't tested here. Each reactant and product is at its lowest found, in a cell of its own with the whole layer. But SiH3CH3* was sought by landing the free molecule, so a lower form may lie behind a barrier. A path may pass through such a form, and the values still count from the given one.", "the_layer_alone_in_rev-vdW-DF2": {"copies_by_their_bonds": {"N to 1 Si": 5}}, "search": "The learned potential PET-MAD began 18 scans and 40 guesses with the bonds half made, tried tops in 112 further arrangements of the spectators, and refined the lowest. DFT tried 3 of its lowest paths, and a lower one may exist. Moves between sites, of the spectators too, are taken to be faster than the step.", "known_errors": ["Against 15 barriers of small molecules on Ru, Rh, Ir and NiAl, derived from measurements (three are those of functionals that match molecular beams, one of them RPBE), the mean absolute error was 0.41 eV (46% of the mean size) in rev-vdW-DF2, 0.50 (55%) in r²SCAN+rVV10, 0.35 (39%) in optB88-vdW and 0.16 (18%) in RPBE. On average rev-vdW-DF2 put the 7 from the gas 0.56 eV (77%) too low, the 5 splittings on the surface 0.29 eV (31%) too low and the 3 recombinations 0.28 eV (22%) too high. In rev-vdW-DF2, 29 differences between them of over 0.2 eV (0.87 on average) were 58% off, and 86% had the right sign. So rev-vdW-DF2 missed our pass mark (0.2 eV and 25%, with differences under 50% off and 85% right in sign). RPBE met it. Trends between faces are barely tested. No measured case had a halogen, a precursor or a large ligand, or was on Mo or a silicide.", "That check is of clean faces. Among spectators only two values were checked, water's binding among O on Ru and CO's barrier to burning among O on Rh (with 0.44 of a layer, against the measured 0.5), and the mean absolute error was 0.18 eV (20% of the mean size) in rev-vdW-DF2, 0.33 (37%) in r²SCAN+rVV10, 0.18 (21%) in optB88-vdW and 0.27 (30%) in RPBE. These are too few for a pass.", "A lower arrangement may exist. A fragment that is no step's reactant has seldom had such a start.", "Of 161 random states and tops on covered faces, a search twice as long from another seed found one lower by over 0.1 eV for 29 (18%), by 1.12 eV at most, and only a higher one for 25. It found one for 1 of the 2 that had none.", "In 14 random cases with no spin in the narrower cells, VASP's r²SCAN+rVV10 gave the saddles' heights over their two ends within 0.008 eV of this program's on average (1.0% of their mean size), and 0.04 eV at worst."], "outcome": "The top is a saddle that was converged on DFT's forces, with a negative curvature along its mode. DFT relaxations from its two sides gave the structures before and after it. Those could stop at 0.05 eV/Å, so either may be a shelf and no true minimum.", "top_above_the_reactants_eV": {"covered": {"rev-vdW-DF2": 1.03, "r²SCAN+rVV10": 0.95, "optB88-vdW": 1.12, "RPBE": 1.84, "range": "0.89 eV, 72% of their mean size (0.17 eV without RPBE)"}, "clean": {"rev-vdW-DF2": 0.37, "r²SCAN+rVV10": 0.36, "optB88-vdW": 0.45, "RPBE": 0.51}}, "top_above_the_free_molecule_eV": {"covered": {"rev-vdW-DF2": 0.74, "r²SCAN+rVV10": 0.65, "optB88-vdW": 0.72, "RPBE": 2.04, "range": "1.39 eV, 134% of their mean size (0.09 eV without RPBE)", "signs": "agree"}, "clean": {"rev-vdW-DF2": 0.05, "r²SCAN+rVV10": 0.05, "optB88-vdW": 0.07, "RPBE": 0.65}}, "top_above_the_products_eV": {"covered": {"rev-vdW-DF2": 1.38, "r²SCAN+rVV10": 1.38, "optB88-vdW": 1.47, "RPBE": 1.53, "range": "0.15 eV, 10% of their mean size (0.09 eV without RPBE)"}, "clean": {"rev-vdW-DF2": 1.44, "r²SCAN+rVV10": 1.6, "optB88-vdW": 1.51, "RPBE": 1.6}}, "reaction_energy_eV": {"covered": {"rev-vdW-DF2": -0.34, "r²SCAN+rVV10": -0.42, "optB88-vdW": -0.34, "RPBE": 0.3, "range": "0.72 eV, 206% of their mean size (0.08 eV without RPBE)", "signs": "differ, but only by RPBE's"}, "clean": {"rev-vdW-DF2": -1.07, "r²SCAN+rVV10": -1.24, "optB88-vdW": -1.06, "RPBE": -1.1}}, "rise_of_the_top_from_the_clean_face_eV": {"rev-vdW-DF2": 0.69, "r²SCAN+rVV10": 0.6, "optB88-vdW": 0.65, "RPBE": 1.39, "range": "0.79 eV, 95% of their mean size (0.09 eV without RPBE)", "signs": "agree"}, "rates": {"about": "By transition-state theory, at kT/h over the highest in free energy of the top and the two sides, with no tunnelling, diffusion or count of equivalent paths. Where two fragments meet, a constant is per site, and is to be multiplied by both coverages. The adsorbate's atoms vibrate harmonically on a rigid slab, with imaginary modes and those under 50 cm⁻¹ raised to that, which understates the entropy of what is loosely bound. They leave out the layer's own vibrations and the entropy of its arrangements.", "°C": [200, 300, 400], "forward": {"rev-vdW-DF2_zero_point_change_to_the_top_eV": -0.04, "rev-vdW-DF2_prefactor_over_the_top_at_300_°C_per_s": "6.0e+10", "log10_rate_constant_per_s": {"rev-vdW-DF2": [0.3, 2.1, 3.4], "r²SCAN+rVV10": [1.1, 2.7, 3.9], "optB88-vdW": [-0.7, 1.3, 2.7], "RPBE": [-8.3, -5.0, -2.7], "range": [9.4, 7.7, 6.6], "range_without_RPBE": [1.8, 1.4, 1.2]}}, "backward": {"rev-vdW-DF2_zero_point_change_to_the_top_eV": -0.04, "rev-vdW-DF2_prefactor_over_the_top_at_300_°C_per_s": "4.1e+12", "log10_rate_constant_per_s": {"rev-vdW-DF2": [-1.6, 0.9, 2.6], "r²SCAN+rVV10": [-1.7, 0.8, 2.6], "optB88-vdW": [-2.6, 0.0, 1.9], "RPBE": [-3.3, -0.5, 1.4], "range": [1.7, 1.4, 1.2], "range_without_RPBE": [1.0, 0.9, 0.7]}}, "from_the_gas": {"about": "Of an ideal gas that is trapped at every collision, and then either leaves or takes this step, on 15 sites a nm². It assumes a free way to where the path begins, which may be a ready hole in the layer, so the real chance may be orders of magnitude lower.", "collisions_per_site_and_s_at_10_Pa": [12000.0, 11000.0, 10000.0], "log10_chance_per_collision_if_the_way_in_is_free": {"rev-vdW-DF2": [-12.2, -10.7, -9.6], "r²SCAN+rVV10": [-11.2, -9.9, -9.0], "optB88-vdW": [-12.0, -10.6, -9.5], "RPBE": [-26.0, -22.1, -19.4], "range": [14.8, 12.2, 10.4], "range_without_RPBE": [1.0, 0.8, 0.6]}}}, "in_rev-vdW-DF2": {"apart": {"SiH3CH3*": "it lies clear of the slab", "SiH2CH3*": "Si to 1 Si", "H*": "H to 1 Si"}, "along_the_path": {"before": {"eV_against_the_top_on_the_structures_mesh": -0.6, "parting_Si5–H7_Å": 1.5, "bonded": "it lies clear of the slab"}, "top": {"eV_against_the_top_on_the_structures_mesh": 0.0, "parting_Si5–H7_Å": 1.94, "bonded": "Si to 1 Si; H to 1 Si"}, "after": {"eV_against_the_top_on_the_structures_mesh": -0.02, "parting_Si5–H7_Å": 2.44, "bonded": "Si to 1 Si; H to 1 Si"}}, "at_the_top": {"bonds_to_the_slab_Å": {"Si5–Si(s)": [2.46], "H7–Si(s)": [1.58]}, "own_bonds_Å": {"C1–H2": 1.1, "C1–H3": 1.1, "C1–H4": 1.1, "C1–Si5": 1.88, "Si5–H6": 1.5, "Si5–H8": 1.5}, "bader_charge_e": -0.43, "bader_charges_e": {"C1": -0.7, "H2": 0.01, "H3": 0.03, "H4": -0.0, "Si5": 2.19, "H6": -0.64, "H7": -0.65, "H8": -0.65}, "work_function_eV": {"the_layer_alone": 3.76, "with_it": 3.72}, "wavenumbers_cm-1": "48 88 130 145 211 236 358 535 602 616 671 707 816 856 864 1221 1401 1410 1709 2055 2105 2938 3008 3033", "to_the_nearest_spectators_Å": ["H7–H(l) 2.04", "H3–H(l) 2.12", "H8–H(l) 2.36"], "structure_Å": "C1 0.00 0.00 3.15; H2 -0.06 -0.97 3.66; H3 0.99 0.09 2.68; H4 -0.10 0.79 3.91; Si5 -1.35 0.17 1.85; H6 -1.42 1.61 1.41; H7 -0.88 -1.66 1.40; H8 -2.65 -0.25 2.48; Si(s) -0.74 -1.21 -0.10; H(l) -1.91 -3.37 1.84; H(l) 3.03 0.24 3.25; H(l) -4.80 -0.88 1.75"}}, "notes": ["The two faces' tops are bound in unlike ways, so their difference includes a change of path.", "In RPBE the reactant lies above the free molecule at this structure, so barriers and rates from that state mean little there."], "doubts": ["Some of these results are doubtful; see the notes after them."], "notes_on_the_results": {"doubts": ["On a rigid slab the saddle has no imaginary mode, so its lowest one is left out of the rates.", "In rev-vdW-DF2 the minimum just after the top is shallow, and lies about 1.35 eV above the products' own states. The way on from there wasn't followed, so the barrier may be too low."]}, "run_times": ["a search for a fragment's layers with the learned potential PET-MAD (165 atoms): 3,953 s on 16 vCPUs (AMD EPYC).", "anneals by molecular dynamics, and relaxations with a learned potential, and not DFT (129 atoms): 100 s on one shared H100.", "relaxations with a learned potential, and not DFT (129 atoms): 2 s on one shared H100.", "rev-vdW-DF2 relaxation of a slab in our DFT code, 5 runs (129 atoms): 160 to 336 s each on 16 vCPUs (AMD EPYC, Intel Xeon).", "rev-vdW-DF2 single point on a slab in our DFT code, with a search for lower electronic states, 4 runs (129 to 137 atoms): 46 to 996 s each on 16 vCPUs (AMD EPYC, Intel Xeon).", "a search for a fragment's poses with the learned potential PET-MAD (92 atoms): 334 s on 16 vCPUs (AMD EPYC).", "a search for a step's saddles with the learned potential PET-MAD, 2 runs (92 to 137 atoms): 2,032 to 3,658 s each on 16 vCPUs (AMD EPYC, Intel Xeon).", "a search for a fragment's poses among spectators with the learned potential PET-MAD (137 atoms): 963 s on 16 vCPUs (AMD EPYC).", "rev-vdW-DF2 search for a saddle and its ends in our DFT code, with the learned potential PET-MAD choosing the steps (137 atoms): 1,049 s on 16 vCPUs (AMD EPYC).", "r²SCAN+rVV10 single point on a slab in our DFT code, with a search for lower electronic states, 2 runs (129 to 137 atoms): 141 to 179 s each on 16 vCPUs (AMD EPYC).", "optB88-vdW single point on a slab in our DFT code, with a search for lower electronic states, 2 runs (129 to 137 atoms): 45 to 152 s each on 16 vCPUs (AMD EPYC, Intel Xeon).", "RPBE single point on a slab in our DFT code, with a search for lower electronic states, 2 runs (129 to 137 atoms): 41 to 55 s each on 16 vCPUs (AMD EPYC).", "rev-vdW-DF2 force constants of an adsorbate by finite differences in our DFT code, 2 runs (137 atoms): 381 to 382 s each on 16 vCPUs (AMD EPYC)."]}